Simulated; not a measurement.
{"formula": "Sr5Sn2P6", "space_group": "Pbam", "property": "electric field gradients and quadrupole couplings", "method": {"name": "r²SCAN+rVV10", "program": "dft", "known_error": "In our tests on 74 crystals, 83 quadrupole couplings of various elements lay typically 10% from the measured ones, and within 25% four times in five, though small ones can be far off."}, "notes": ["The gradients are for atoms at rest. Vzz is the tensor's principal value of largest size. A coupling is the size of eQVzz/h, for the isotope's tabulated quadrupole moment Q (Stone, IAEA, INDC(NDS)-0833, 2021). A site's number counts its element's sites in the structure's order.", "Spin–orbit coupling is left out, which can move the gradients at and beside Sn. In our tests it moved some heavy elements' by next to nothing, and Bi's in Bi₂Se₃ by over half.", "The remaining notes are on the crystal's structure and ground state.", "A crystal with this formula and space group has been made, but this one began from another, predicted structure, and needn't have the same arrangement of atoms."], "caution": "Some of these results are doubtful; see the notes after them.", "structure": {"cell": {"a": 11.664, "b": 14.408, "c": 4.137}, "sites": [["Sr", "2a", 0, 0, 0], ["Sr", "4g", 0.0741, 0.2476, 0], ["Sr", "4g", 0.1595, 0.5064, 0], ["Sn", "4h", 0.1755, 0.7183, 0.5], ["P", "4g", 0.1793, 0.8285, 0], ["P", "4h", 0.0064, 0.613, 0.5], ["P", "4h", 0.1602, 0.0997, 0.5]], "relaxed_in": "r²SCAN+rVV10", "starting_structure": "a calculated one from the Alexandria database"}, "values": {"sites": {"Sr1": {"Vzz_1e21_V_per_m2": -4.01, "asymmetry": 0.28, "Vzz_axis": "at 41° to its shortest bond (to P)", "isotope": "87Sr", "quadrupole_coupling_size_MHz": 29.5, "highest_NQR_line_MHz": 4.89}, "Sr2": {"Vzz_1e21_V_per_m2": 2.9, "asymmetry": 0.33, "Vzz_axis": "towards a neighbouring P", "isotope": "87Sr", "quadrupole_coupling_size_MHz": 21.4, "highest_NQR_line_MHz": 3.54}, "Sr3": {"Vzz_1e21_V_per_m2": 2.44, "asymmetry": 0.82, "Vzz_axis": "at 77° to its shortest bond (to P)", "isotope": "87Sr", "quadrupole_coupling_size_MHz": 18.0, "highest_NQR_line_MHz": 2.83}, "Sn": {"Vzz_1e21_V_per_m2": -7.36, "asymmetry": 0.23}, "P1": {"Vzz_1e21_V_per_m2": -9.98, "asymmetry": 0.65}, "P2": {"Vzz_1e21_V_per_m2": 10.7, "asymmetry": 0.02}, "P3": {"Vzz_1e21_V_per_m2": 9.68, "asymmetry": 0.12}}}, "ground_state": {"method": "r²SCAN+rVV10", "program": "dft", "energy_above_hull_meV_per_atom": 13, "magnetic_order": "none"}, "notes_on_the_results": {"notes": ["Where the asymmetry is near 1, Vzz's sign and axis say little.", "The remaining notes are on the crystal's structure and ground state.", "The crystal lies 13 meV per atom above another structure of this formula, one from the Materials Project in space group Pbam too but with its atoms arranged differently.", "In r²SCAN+rVV10, a gap as narrow as this crystal's is often half the real one, or less."]}, "run_times": {"this_property": ["r²SCAN+rVV10 single point with electric field gradients (26 atoms, 56 k-points): 15 s on 16 vCPUs (AMD EPYC)."]}}